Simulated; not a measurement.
{"material": "amorphous Hf₅₈Zr₄₂ oxynitride with 35% N", "family": "amorphous high-κ oxides", "design": {"base": "Hf", "second": "Zr", "second_percent": 42, "third": null, "third_percent": 0, "fourth": null, "fourth_percent": 0, "nitrogen": 35}, "nominal_atomic_percent": {"Hf": 21.46, "N": 22.05, "O": 40.94, "Zr": 15.54}, "method": "One cell of this glass, which learned potentials quenched from the melt and DFT then relaxed. One cell's values scatter about the glass's. Springs kept the hot anions from pairing. So fast a quench leaves more disorder than a real glass has, and the composition may really crystallise or unmix. VASP then calculated the cells in r²SCAN+rVV10 at one k-point, without spin. A cell counts as relaxed if no force is over 0.15 eV/Å. A learned potential proposes how the ions follow a strain or a field, and directions in which it slides are pinned. That can leave one cell's modulus a fifth too high. The moduli are Voigt's averages, an upper bound. Neighbours are counted within 1.32 times the cation's usual distance to its three nearest anions, and their means are over the cations. The mean bond length averages each kind of bond's median. The formation energy is from the elements' crystals and molecules, whose runs had their own cutoff and k-meshes, with no correction. The electrons' responses are plain r²SCAN's. The spectrum is of independent electrons on a finer mesh, with the empty bands raised by HSE06's shift. Tauc's line is fitted where α is 30,000 to 200,000 per cm, and no gap is given where it ends well below the cells' lowest transitions. The index is at 633 nm, from ε∞ in a finite field, with that spectrum's dispersion.", "check_against_measurements": {"summary": "Against measurements on dense films and bulk glasses of oxides and oxynitrides, this method's mean error, and its root-mean-square error in a change, were: density 1% low and 5% (45 cases); Young's modulus 18% low and 21% (29 cases); index 1% high and 3% (34 cases); dielectric constant κ 3% low and 37% (76 cases); Tauc gap 13% low and 23% (31 cases, and 1 with no value). Over amorphous materials of all sorts, they were 1% high and 2% for 50 bond lengths, and 1% high and 13% for 53 coordination numbers. No formation energy or thermal conductivity was compared.", "properties": {"density": {"bar": "met", "least_change_taken_as_resolved": "12%"}, "Young's modulus": {"bar": "missed, with an error in a change of 21% (23% among films), against a bar of 11% and 64% for predicting no change", "least_change_taken_as_resolved": "26%"}, "refractive index": {"bar": "missed, with an error in a change of 4.1% among films, against a bar of 3.5% and 19% for predicting no change", "least_change_taken_as_resolved": "7%"}, "dielectric constant κ": {"bar": "missed, with an error in a change of 37% (45% among films), against a bar of 15% and 90% for predicting no change", "least_change_taken_as_resolved": "57%"}, "Tauc gap": {"bar": "missed, with an error in a change of 23%, against a bar of 9% and 39% for predicting no change", "least_change_taken_as_resolved": "26%"}, "mean bond length": {"bar": "missed, with an error in a change of 2.7% among films, against a bar of 2% and 22% for predicting no change", "least_change_taken_as_resolved": "4%"}, "mean coordination number": {"bar": "missed, with an error in a change of 13% (15% among films), against a bar of 10% and 69% for predicting no change", "least_change_taken_as_resolved": "17%"}}}, "known_limit": "In the comparison with measurements, five of nine films with much La or Zr had a calculated κ of 1.6 to 1.8 times the measured one, though two of LaLuO₃ had a third too little. So a rise in κ that comes from adding either may not be real.", "atoms_in_the_cell": {"Hf": 21, "N": 22, "O": 41, "Zr": 16}, "density_g_per_cm3": 8.196, "youngs_modulus_gpa": 183.003, "mean_coordination": 6.297, "mean_bond_length_angstrom": 2.145, "formation_energy_ev_per_atom": -2.99, "static_dielectric_constant": 25.017, "refractive_index": 2.442, "tauc_gap_ev": 3.173, "bulk_modulus_gpa": 158.089, "shear_modulus_gpa": 70.005, "electronic_dielectric_constant": 5.622, "hse06_gap_between_levels_at_gamma_ev": 3.333, "failures": [], "structure_from_the_learned_potential": {"cubic_cell_side_angstrom": 10.785, "positions_angstrom": {"Hf": [[6.698, 1.698, 1.614], [2.535, 7.42, 7.534], [10.701, 5.774, 2.02], [2.815, 2.666, 5.982], [5.686, 4.757, 7.029], [2.237, 10.666, 9.838], [5.06, 2.094, 9.758], [7.518, 7.799, 1.471], [8.081, 7.878, 7.256], [7.669, 6.194, 4.284], [0.354, 2.509, 8.432], [10.297, 8.348, 4.504], [4.738, 6.26, 1.751], [4.925, 8.403, 4.439], [2.189, 7.432, 0.05], [2.358, 5.572, 3.914], [7.496, 10.115, 9.739], [4.727, 0.757, 4.244], [4.764, 10.01, 7.327], [8.102, 2.753, 9.25], [10.565, 5.424, 9.382]], "N": [[8.692, 6.34, 2.352], [1.017, 3.859, 10.002], [8.723, 8.827, 0.2], [3.013, 9.349, 0.64], [9.064, 9.739, 8.403], [3.905, 6.343, 10.587], [3.715, 9.931, 3.407], [5.632, 8.043, 2.47], [10.535, 1.215, 2.346], [5.819, 10.089, 5.467], [8.651, 9.114, 3.174], [2.038, 1.357, 0.586], [0.363, 6.395, 3.933], [4.373, 3.849, 5.547], [7.068, 4.584, 5.299], [1.68, 6.269, 8.982], [6.697, 3.012, 10.785], [6.51, 6.301, 0.388], [0.593, 9.142, 6.176], [0.76, 9.577, 3.49], [2.434, 1.498, 3.639], [9.81, 1.927, 9.975]], "O": [[3.879, 6.756, 4.162], [2.26, 3.152, 7.79], [9.743, 4.122, 1.429], [6.263, 5.449, 2.893], [9.762, 3.692, 4.849], [4.123, 6.043, 7.806], [9.364, 1.95, 7.401], [1.539, 8.78, 9.151], [7.98, 0.428, 0.752], [1.501, 3.895, 5.0], [8.729, 9.294, 5.845], [3.686, 0.764, 6.078], [1.843, 6.2, 6.052], [6.302, 0.037, 2.886], [4.906, 2.221, 2.741], [4.039, 8.526, 8.549], [2.157, 6.484, 1.917], [9.158, 0.973, 5.052], [6.513, 9.041, 8.102], [7.229, 3.45, 7.54], [0.431, 9.833, 0.482], [3.882, 4.572, 2.726], [0.899, 0.524, 8.387], [3.471, 8.878, 6.091], [0.076, 6.826, 0.237], [5.114, 0.791, 0.574], [6.583, 1.864, 4.851], [3.932, 0.498, 8.837], [7.443, 3.224, 2.621], [9.56, 7.085, 8.45], [8.682, 4.64, 9.905], [3.796, 3.381, 0.044], [6.736, 1.062, 8.924], [6.751, 6.385, 7.95], [0.93, 1.208, 5.802], [9.165, 6.691, 5.708], [10.438, 4.39, 7.601], [1.28, 3.842, 2.431], [4.775, 3.617, 8.452], [6.028, 8.949, 10.666], [6.591, 7.476, 5.327]], "Zr": [[5.678, 3.795, 3.934], [5.482, 7.197, 9.422], [0.119, 2.562, 0.709], [7.643, 10.468, 4.498], [10.252, 8.659, 9.662], [1.998, 10.214, 5.123], [10.111, 10.706, 6.834], [8.167, 2.788, 5.821], [4.843, 9.721, 1.477], [7.729, 4.675, 1.049], [0.338, 2.21, 4.012], [1.881, 10.609, 2.112], [9.587, 10.238, 1.687], [2.994, 4.623, 9.296], [3.023, 2.802, 1.892], [10.777, 5.285, 5.79]]}}, "structure_relaxed_by_dft": {"cubic_cell_side_angstrom": 10.774, "positions_angstrom": {"Hf": [[6.693, 1.698, 1.608], [2.546, 7.408, 7.53], [10.704, 5.766, 2.018], [2.793, 2.653, 5.967], [5.672, 4.755, 7.021], [2.245, 10.625, 9.836], [5.039, 2.092, 9.754], [7.53, 7.812, 1.461], [8.07, 7.876, 7.237], [7.679, 6.181, 4.273], [0.355, 2.487, 8.413], [10.283, 8.337, 4.488], [4.703, 6.274, 1.791], [4.923, 8.391, 4.438], [2.178, 7.421, 0.063], [2.347, 5.56, 3.926], [7.5, 10.12, 9.73], [4.722, 0.775, 4.259], [4.774, 10.002, 7.334], [8.084, 2.758, 9.221], [10.537, 5.422, 9.383]], "N": [[8.696, 6.326, 2.338], [1.021, 3.837, 9.971], [8.748, 8.841, 0.182], [3.026, 9.321, 0.652], [9.039, 9.712, 8.366], [3.895, 6.351, 10.592], [3.719, 9.923, 3.407], [5.659, 8.057, 2.476], [10.497, 1.24, 2.342], [5.825, 10.088, 5.474], [8.633, 9.093, 3.152], [2.049, 1.334, 0.607], [0.358, 6.386, 3.946], [4.354, 3.832, 5.542], [7.042, 4.59, 5.3], [1.668, 6.241, 8.958], [6.688, 3.007, 0.0], [6.476, 6.305, 0.407], [0.605, 9.111, 6.173], [0.739, 9.586, 3.485], [2.418, 1.492, 3.661], [9.793, 1.911, 9.959]], "O": [[3.899, 6.747, 4.048], [2.258, 3.131, 7.782], [9.74, 4.134, 1.378], [6.259, 5.457, 2.894], [9.737, 3.724, 4.843], [4.131, 6.046, 7.794], [9.348, 1.948, 7.392], [1.562, 8.749, 9.144], [7.982, 0.425, 0.769], [1.474, 3.89, 5.018], [8.733, 9.296, 5.824], [3.66, 0.74, 6.078], [1.88, 6.191, 6.022], [6.285, 0.046, 2.89], [4.898, 2.217, 2.741], [4.032, 8.53, 8.548], [2.139, 6.477, 1.921], [9.157, 0.996, 5.027], [6.508, 9.022, 8.109], [7.198, 3.438, 7.517], [0.468, 9.83, 0.459], [3.871, 4.559, 2.726], [0.888, 0.494, 8.405], [3.489, 8.845, 6.083], [0.07, 6.813, 0.228], [5.108, 0.794, 0.579], [6.569, 1.861, 4.848], [3.93, 0.503, 8.823], [7.439, 3.23, 2.618], [9.56, 7.072, 8.422], [8.645, 4.639, 9.88], [3.778, 3.364, 0.051], [6.726, 1.072, 8.918], [6.748, 6.381, 7.941], [0.92, 1.206, 5.826], [9.152, 6.689, 5.71], [10.412, 4.37, 7.605], [1.268, 3.863, 2.453], [4.769, 3.619, 8.451], [6.06, 8.943, 10.664], [6.595, 7.472, 5.312]], "Zr": [[5.658, 3.806, 3.913], [5.486, 7.186, 9.418], [0.11, 2.557, 0.699], [7.629, 10.466, 4.481], [10.261, 8.657, 9.614], [2.006, 10.199, 5.145], [10.087, 10.698, 6.817], [8.144, 2.805, 5.807], [4.86, 9.708, 1.469], [7.712, 4.677, 1.041], [0.278, 2.204, 4.029], [1.918, 10.575, 2.127], [9.618, 10.22, 1.682], [2.983, 4.593, 9.285], [3.004, 2.796, 1.916], [0.005, 5.294, 5.814]]}}, "run_times": ["melt and quench on the learned potential PET-MAD-S 1.6 (with VASP's single points, to correct its pressure), 6 runs (100 atoms): 2,975 to 8,507 s each on 4 vCPUs (AMD EPYC, Intel Xeon).", "r²SCAN+rVV10 relaxation in VASP, 6 runs (100 atoms): 382 to 1,646 s each on 16 vCPUs (AMD EPYC, Intel Xeon).", "r²SCAN response to a field in VASP, 4 runs (100 atoms): 1,840 to 3,181 s each on 16 vCPUs (AMD EPYC).", "r²SCAN+rVV10 force constants in VASP, 4 runs (100 atoms): 561 to 1,147 s each on 16 vCPUs (AMD EPYC, Intel Xeon).", "r²SCAN+rVV10 elastic constants in VASP, 6 runs (100 atoms): 847 to 4,315 s each on 16 vCPUs (AMD EPYC, Intel Xeon).", "HSE06 levels in VASP, 4 runs (100 atoms): 235 to 315 s each on 16 vCPUs (AMD EPYC).", "r²SCAN optical spectrum in VASP, 4 runs (100 atoms): 586 to 1,184 s each on 16 vCPUs (AMD EPYC, Intel Xeon)."]}